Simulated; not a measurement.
{"formula": "C2H9Cl2NNiO4", "space_group": "P2_1", "property": "band gap and magnetic moments under pressure", "method": {"name": "r²SCAN+U+rVV10 (U = 2.4 eV on Ni), from cells of slightly less and more volume with the shape and atoms relaxed, at 0 K", "program": "dft", "known_error": "In our tests of r²SCAN on nine mostly stiff crystals without moments, the gap's dE/d ln V was on average 1.0 eV from the measured one and its dE/dP 7 meV per GPa, though a soft crystal's error per GPa can be many times that, and those tests say nothing of a magnet's slopes."}, "notes": ["Its molecules, chains or layers are only weakly bound to one another, so the modulus, and any slope per GPa, is rough.", "The remaining notes are on the crystal's structure and ground state.", "In our tests on oxides of divalent Mn or Ni, the gap in r²SCAN with a U was mostly too narrow, by up to 1.8 eV.", "r²SCAN+U+rVV10 can choose the wrong magnetic order, or give one to a crystal that really has none."], "caution": "Some of these results are doubtful; see the notes after them.", "structure": {"cell": {"a": 8.127, "b": 5.372, "c": 8.282, "beta": 90.51}, "sites": [["N", "2a", 0.1594, 0, 0.3622], ["H", "2a", 0.0751, 0.8752, 0.3153], ["H", "2a", 0.0978, 0.5261, 0.0325], ["H", "2a", 0.1217, 0.6845, 0.8746], ["H", "2a", 0.1298, 0.1749, 0.3211], ["H", "2a", 0.1452, 0.0004, 0.4855], ["H", "2a", 0.3479, 0.7323, 0.3417], ["H", "2a", 0.373, 0.8124, 0.7188], ["H", "2a", 0.4156, 1.0337, 0.3922], ["H", "2a", 0.4704, 0.9071, 0.8729], ["Ni", "2a", 0.2866, 0.2529, 0.8371], ["C", "2a", 0.3292, 0.9293, 0.3167], ["C", "2a", 0.3623, 0.9849, 0.1411], ["O", "2a", 0.1671, 0.5479, 0.938], ["O", "2a", 0.2547, 0.1048, 0.0639], ["O", "2a", 0.4304, 0.9563, 0.7646], ["O", "2a", 0.5032, 0.4129, 0.9178], ["Cl", "2a", 0.0374, 0.0185, 0.7503], ["Cl", "2a", 0.2716, 0.4719, 0.5897]], "relaxed_in": "r²SCAN+U+rVV10 (U = 2.4 eV on Ni)", "starting_structure": "a measured one from the Crystallography Open Database"}, "values": {"gap_slope_with_pressure_meV_per_GPa": 7.8, "gap_slope_with_log_volume_eV": -0.24, "least_direct_gap_slope_with_log_volume_eV": -1.42, "log_moment_slope_with_log_volume": -0.02, "hydrostatic_bulk_modulus_GPa": 30.6}, "ground_state": {"method": "r²SCAN+U+rVV10", "program": "dft", "energy_above_hull_meV_per_atom": 66, "band_gap_eV": 4.01, "magnetic_order": "ferromagnetic", "kind_of_order_is_decided_in_this_method": false}, "notes_on_the_results": {"notes": ["With 2% less and more volume (steps of 0.02 in ln V), and the shape and atoms relaxed, in the same magnetic order, the pressure changes by +0.65 and −0.58 GPa, which is a bulk modulus of 30.6 GPa. Each 1% of volume changes a by 0.46%, b by 0.28% and c by 0.26%, and the angles too.", "The r²SCAN+U+rVV10 gap changes by +5 meV when squeezed and by −5 meV when stretched, so dE/d ln V is −0.24 eV and dE/dP is 7.8 meV per GPa.", "The least direct gap changes by +27 meV when squeezed and by −30 meV when stretched, so its dE/d ln V is −1.42 eV and its dE/dP is 46.4 meV per GPa.", "The integral of the spin density's size, which is 0.11 μB per atom, changes by +0.05% when squeezed and by −0.04% when stretched, so d ln m/d ln V is −0.02. The net moment doesn't change.", "A slope of under 1 eV in the volume is within the method's error, so even its sign is unsure.", "The remaining notes are on the crystal's structure and ground state.", "The magnetic order is undecided, since the lowest states are too close to rank with confidence.", "The gap depends on the order: in r²SCAN+U+rVV10 and on the same k-points, another state, with opposed spins and no net moment, has a gap that is 0.09 eV wider."]}, "run_times": {"this_property": ["r²SCAN+U+rVV10 relaxation in a fixed cell, 9 runs (38 atoms, 120 k-points, spin-polarised): from 52 s (2 steps) to 2.7 min (8 steps) on 16 vCPUs (AMD EPYC), summing to 16 min.", "r²SCAN+U+rVV10 single point with band energies, 3 runs (38 atoms, 120 k-points, spin-polarised): from 50 s (bands at 35 k-points) to 62 s (bands at 61 k-points) on 16 vCPUs (AMD EPYC), summing to 2.8 min.", "Together these used 4.9 vCPU-hours."]}}